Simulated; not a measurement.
{"material": "amorphous SiO₂/largely crystalline HfO₂ with an oxide layer of 75% Ti and 25% Tc", "family": "dipole layers between amorphous silica and largely crystalline hafnia", "design": {"dopant": "Tc", "codopant": "Ti", "share": 75}, "added_cations_1e14_per_cm2": {"Tc": 1.81, "Ti": 5.44}, "method": "Learned potentials made this structure. NEP89 quenched the two films, and PET-MAD relaxed them, and then, with every mass set to 25 u, melted the middle of the stack at 5000 K, held it at 3200 K for 4.5 ps, cooled it to 1400 K in 9 ps and then to 100 K, and relaxed it. r²SCAN at 500 eV (PAW, Γ point, dipole correction) then relaxed it for up to 12 steps, towards 0.12 eV/Å. Atoms tagged 0 stayed where the potentials put them, and those tagged 2 moved as one body. The undoped stacks' and crystalline oxides' values were calculated beforehand in the DFT code, with the same PAW files. A threshold shift is the vacuum step of a blank, which is the same stack with a layer of HfO₂, less this stack's. In trials with Tc alone, no chain of bonds joined the silica to the hafnia in 8 of 11 cells. The shift of such a cell is that of two separate faces with the oxide between them, and not of a bonded gate stack.", "check_against_measurements": "This method missed its check: for six elements, differences between mean shifts were 0.32 V off, where 0.25 was allowed and predicting no change gives 0.44. That supports a large change's direction, and not its size. The other quantities are unchecked. No measured shift was compared for Tc. Measured with Ti alone, in other stacks: about +0.25 V for 1 nm of its oxide (Maeng et al., Applied Physics Letters 96, 082905, 2010).", "limits": "There is no silicon channel, gate metal or fixed charge, and the layer was put at the interface by hand. The potentials have no explicit long-range electrostatics. PET-MAD's energies favour large dipoles more than r²SCAN's do, so it probably exaggerates differences between layers. The slab's free faces can set its gap. The melt's height is fixed by an assumed volume for each oxide, which the added thickness mostly repeats.", "note": "This is one small glass. Its step scatters from glass to glass by 0.6 to 1.2 V, depending on the layer, so only the mean of many is a prediction. A state's shares are as the DFT code divides it among the atoms, and another division would give other shares.", "zero_of_the_shifts": "The blank only adds HfO₂ to HfO₂, which should shift nothing, yet its vacuum step lies 0.26 ± 0.05 V from that of the stack with no layer, for an unknown cause. So the zero of these shifts is unsure by about that much, and those from the blank were mostly more negative than the measured ones.", "threshold_shift_of_all_cells_V": {"mean": -0.349, "standard_error": 0.079, "cells": 114, "mean_from_the_stack_with_no_layer": -0.101}, "left_out_of_the_mean_because": "the gap was under 0.2 eV", "r2SCAN": {"vacuum_step_hafnia_less_silica_eV": -2.763, "slab_gap_eV": 0.02, "highest_filled_state_shares": {"O": 0.96, "Si": 0.04, "Hf": 0.0, "Ti": 0.0, "Tc": 0.0}, "lowest_empty_state_shares": {"O": 0.45, "Si": 0.01, "Hf": 0.02, "Ti": 0.02, "Tc": 0.51}, "threshold_shift_V": 1.17, "largest_force_left_eV_per_angstrom": 0.118, "dopants": {"Tc": {"effective_coordination_number": 4.38, "oxygen_bond_angstrom": 1.795, "share_of_its_oxygens_on_Si": 0.2, "share_of_its_oxygens_on_Hf": 0.5}, "Ti": {"effective_coordination_number": 4.34, "oxygen_bond_angstrom": 1.875, "share_of_its_oxygens_on_Si": 0.23, "share_of_its_oxygens_on_Hf": 0.64}}, "Si_O_Si_bridges": 42, "oxygens_on_one_Si": 12, "O_O_bonds": 0}, "structure_from_the_learned_potentials": {"cell_angstrom": [10.5, 10.5, 30.0], "elements": "O O O Si O Si O Si O O O Si Si O Si O Si O O Si O O O Si Si O O O Si Si O Si O Si O Si O Si O Si O O Si O Si O O O O Si O O O O O O O O O O Si O Si O Si O O O O O Si O O O O O Hf O Hf Hf Hf Hf O O O O Hf O O Hf O O Hf O O Hf O O Hf O O O Hf O O O O Hf O Hf Hf O O O Hf O Hf O Hf O Hf O O Hf O O O O O O O O O O Hf Hf O Hf O Hf O O Hf O O O O Ti O Ti O O Ti O O O Tc O Ti O Ti Ti O O O O O Tc O O O", "tags": "000101100101110000010110110111000110101010011011010010101100001101010001111121112211212122222212221121112121221222111212111222212112112122122112111111111111111111111111111", "positions_angstrom": [[5.747, 2.725, 7.759], [1.735, 3.892, 5.79], [0.318, 4.396, 7.937], [6.48, 2.774, 9.226], [6.294, 5.914, 7.619], [4.904, 2.93, 12.005], [1.427, 3.971, 10.212], [0.259, 4.372, 6.31], [9.318, 0.576, 5.529], [7.956, 5.105, 12.348], [5.131, 6.697, 5.523], [9.688, 9.81, 10.716], [0.541, 5.072, 9.409], [9.865, 9.811, 12.34], [8.843, 1.992, 6.189], [10.344, 5.91, 5.906], [7.461, 5.685, 8.721], [9.013, 8.357, 6.169], [1.593, 8.544, 7.893], [6.97, 10.1, 9.317], [6.5, 4.325, 5.568], [5.674, 9.211, 9.889], [8.178, 9.468, 10.258], [5.953, 2.95, 6.17], [1.562, 8.055, 9.42], [0.199, 7.766, 18.645], [3.918, 0.04, 8.756], [9.762, 5.4, 10.388], [0.596, 3.177, 14.151], [4.272, 8.978, 9.108], [9.634, 3.344, 5.699], [9.035, 6.769, 6.371], [1.346, 0.962, 8.561], [1.847, 3.909, 11.762], [5.534, 3.151, 10.522], [6.416, 5.857, 5.99], [0.332, 8.748, 10.215], [2.049, 9.017, 6.41], [5.286, 7.414, 16.1], [10.226, 0.905, 8.592], [7.396, 6.442, 10.153], [4.352, 7.884, 7.862], [3.193, 3.701, 6.519], [1.366, 6.455, 9.336], [8.576, 6.108, 11.23], [0.735, 9.336, 5.553], [3.031, 8.424, 10.036], [5.133, 1.426, 12.626], [9.304, 1.963, 7.758], [5.195, 0.725, 14.105], [8.743, 6.346, 7.943], [9.842, 10.011, 7.865], [1.717, 5.444, 12.363], [4.4, 3.028, 5.606], [7.071, 9.913, 7.75], [3.531, 5.275, 7.0], [5.533, 3.953, 13.127], [3.328, 3.283, 11.915], [7.236, 1.981, 5.854], [2.794, 10.474, 6.518], [9.833, 9.723, 6.265], [7.792, 6.409, 5.415], [9.592, 8.458, 13.181], [0.923, 1.913, 15.181], [3.943, 6.858, 6.626], [9.929, 0.82, 10.171], [7.516, 4.09, 9.038], [9.723, 3.95, 14.442], [2.828, 7.73, 5.812], [3.059, 2.506, 7.641], [2.815, 0.906, 7.87], [6.968, 1.265, 9.611], [6.796, 0.6, 14.569], [1.879, 7.892, 20.709], [4.036, 2.46, 18.948], [3.313, 6.378, 15.009], [0.466, 5.6, 24.154], [6.276, 3.464, 18.395], [2.203, 3.498, 18.911], [0.719, 0.97, 20.551], [2.217, 8.264, 23.05], [7.464, 5.6, 24.154], [2.545, 0.015, 20.482], [2.031, 1.961, 17.42], [7.466, 6.853, 22.571], [9.973, 9.779, 16.368], [9.215, 8.264, 23.052], [8.951, 3.007, 20.921], [7.463, 4.129, 22.766], [5.712, 3.013, 23.056], [0.464, 9.379, 22.767], [9.213, 4.452, 24.582], [7.466, 0.348, 24.16], [7.463, 1.602, 22.579], [0.423, 2.406, 19.21], [0.465, 0.347, 24.161], [5.719, 9.701, 24.582], [2.215, 4.45, 24.584], [2.813, 2.791, 15.807], [8.22, 5.03, 17.749], [7.468, 9.381, 22.763], [6.017, 0.307, 20.057], [0.01, 1.422, 17.269], [0.59, 6.265, 16.046], [5.71, 1.645, 24.533], [9.114, 7.969, 20.948], [2.213, 6.893, 24.522], [9.444, 5.077, 16.044], [5.715, 6.896, 24.524], [3.964, 5.6, 24.152], [0.222, 6.708, 20.39], [3.961, 4.127, 22.764], [9.213, 9.699, 24.585], [9.216, 1.643, 24.533], [3.624, 6.373, 16.952], [5.285, 5.727, 18.019], [7.87, 1.378, 20.379], [2.212, 1.64, 24.535], [6.895, 6.541, 17.07], [5.712, 4.455, 24.578], [4.111, 1.309, 20.509], [4.192, 9.047, 18.893], [8.476, 8.964, 14.316], [2.213, 3.01, 23.059], [0.464, 6.852, 22.569], [3.965, 6.853, 22.569], [2.217, 9.698, 24.58], [8.889, 5.628, 20.226], [9.217, 6.894, 24.526], [10.25, 3.58, 17.159], [7.139, 7.72, 18.799], [0.464, 1.6, 22.577], [2.98, 4.407, 17.13], [5.628, 2.862, 20.916], [9.213, 3.012, 23.058], [2.11, 8.962, 19.052], [3.962, 1.601, 22.577], [5.718, 8.264, 23.05], [5.953, 8.129, 20.945], [3.967, 0.348, 24.16], [3.969, 9.38, 22.766], [8.584, 1.914, 18.577], [9.359, 3.894, 19.076], [0.465, 4.127, 22.767], [0.347, 7.764, 13.926], [3.0, 7.779, 13.121], [4.292, 1.673, 15.094], [10.493, 7.872, 16.803], [9.357, 0.241, 20.741], [4.515, 7.831, 14.207], [3.654, 4.819, 19.75], [7.24, 9.765, 16.886], [6.66, 5.298, 13.556], [2.303, 2.579, 20.885], [6.295, 5.389, 20.438], [4.734, 9.661, 14.159], [5.332, 4.223, 19.554], [0.76, 10.446, 18.654], [5.856, 9.03, 19.42], [8.838, 7.238, 16.573], [1.856, 6.578, 13.769], [7.619, 6.926, 20.583], [0.81, 2.925, 12.568], [1.902, 4.096, 14.593], [5.784, 6.884, 13.357], [7.377, 5.422, 15.285], [8.83, 1.405, 15.883], [8.167, 10.307, 15.589], [0.754, 4.954, 19.476], [8.982, 7.401, 12.119], [2.38, 7.869, 17.356]]}, "structure_after_r2SCAN": {"cell_angstrom": [10.5, 10.5, 30.0], "elements": "O O O Si O Si O Si O O O Si Si O Si O Si O O Si O O O Si Si O O O Si Si O Si O Si O Si O Si O Si O O Si O Si O O O O Si O O O O O O O O O O Si O Si O Si O O O O O Si O O O O O Hf O Hf Hf Hf Hf O O O O Hf O O Hf O O Hf O O Hf O O Hf O O O Hf O O O O Hf O Hf Hf O O O Hf O Hf O Hf O Hf O O Hf O O O O O O O O O O Hf Hf O Hf O Hf O O Hf O O O O Ti O Ti O O Ti O O O Tc O Ti O Ti Ti O O O O O Tc O O O", "tags": "000101100101110000010110110111000110101010011011010010101100001101010001111121112211212122222212221121112121221222111212111222212112112122122112111111111111111111111111111", "positions_angstrom": [[5.747, 2.725, 7.759], [1.735, 3.892, 5.79], [0.318, 4.396, 7.937], [6.511, 2.746, 9.194], [6.294, 5.914, 7.619], [4.838, 2.666, 11.882], [1.481, 3.888, 10.127], [0.259, 4.372, 6.31], [9.318, 0.576, 5.529], [7.931, 4.868, 12.168], [5.131, 6.697, 5.523], [9.691, 9.75, 10.702], [0.597, 5.033, 9.391], [9.825, 9.676, 12.337], [8.843, 1.992, 6.189], [10.344, 5.91, 5.906], [7.461, 5.685, 8.721], [9.013, 8.357, 6.169], [1.593, 8.544, 7.893], [6.984, 10.073, 9.324], [6.5, 4.325, 5.568], [5.678, 9.202, 9.87], [8.174, 9.424, 10.268], [5.953, 2.95, 6.17], [1.578, 8.03, 9.411], [0.192, 7.362, 18.204], [3.918, 0.04, 8.756], [9.8, 5.29, 10.347], [0.482, 2.676, 13.903], [4.269, 8.978, 9.095], [9.634, 3.344, 5.699], [9.035, 6.769, 6.371], [1.346, 0.962, 8.561], [1.786, 3.664, 11.683], [5.501, 3.04, 10.458], [6.416, 5.857, 5.99], [0.331, 8.691, 10.209], [2.049, 9.017, 6.41], [5.212, 7.052, 15.78], [10.226, 0.905, 8.592], [7.442, 6.438, 10.159], [4.352, 7.884, 7.862], [3.193, 3.701, 6.519], [1.409, 6.424, 9.356], [8.614, 5.968, 11.185], [0.735, 9.336, 5.553], [3.037, 8.42, 10.036], [5.03, 1.108, 12.367], [9.304, 1.963, 7.758], [5.07, 0.364, 13.82], [8.743, 6.346, 7.943], [9.842, 10.011, 7.865], [1.526, 5.157, 12.378], [4.4, 3.028, 5.606], [7.056, 9.846, 7.754], [3.531, 5.275, 7.0], [5.516, 3.562, 13.075], [3.281, 3.086, 11.859], [7.236, 1.981, 5.854], [2.794, 10.474, 6.518], [9.833, 9.723, 6.265], [7.792, 6.409, 5.415], [9.547, 8.332, 13.183], [0.804, 1.417, 14.939], [3.943, 6.858, 6.626], [9.936, 0.765, 10.177], [7.516, 4.09, 9.038], [9.586, 3.419, 14.18], [2.828, 7.73, 5.812], [3.059, 2.506, 7.641], [2.815, 0.906, 7.87], [7.036, 1.239, 9.56], [6.636, 0.319, 14.39], [1.788, 7.561, 20.314], [4.003, 2.173, 18.591], [3.29, 5.859, 14.715], [0.398, 5.232, 23.784], [6.266, 3.048, 18.043], [2.101, 3.164, 18.605], [0.677, 0.557, 20.197], [2.149, 7.897, 22.679], [7.397, 5.233, 23.784], [2.561, -0.358, 19.988], [1.938, 1.585, 17.189], [7.399, 6.485, 22.2], [9.751, 9.49, 16.138], [9.147, 7.896, 22.682], [8.825, 2.643, 20.57], [7.396, 3.761, 22.396], [5.645, 2.646, 22.686], [0.397, 9.012, 22.396], [9.146, 4.085, 24.211], [7.399, -0.019, 23.79], [7.395, 1.235, 22.208], [0.331, 2.031, 18.941], [0.398, -0.02, 23.79], [5.652, 9.334, 24.211], [2.148, 4.083, 24.213], [2.722, 2.381, 15.58], [8.167, 4.664, 17.406], [7.4, 9.014, 22.392], [5.886, -0.083, 19.635], [-0.104, 1.035, 16.99], [0.541, 5.825, 15.538], [5.642, 1.277, 24.162], [9.034, 7.621, 20.568], [2.146, 6.525, 24.151], [9.384, 4.641, 15.706], [5.647, 6.528, 24.154], [3.896, 5.233, 23.782], [0.135, 6.386, 19.987], [3.894, 3.76, 22.394], [9.145, 9.332, 24.214], [9.149, 1.275, 24.162], [3.565, 6.012, 16.645], [5.255, 5.266, 17.612], [7.784, 0.989, 20.019], [2.145, 1.273, 24.164], [6.85, 6.156, 16.72], [5.645, 4.087, 24.208], [4.063, 0.981, 20.141], [4.132, 8.374, 18.453], [8.253, 8.715, 14.16], [2.145, 2.643, 22.688], [0.397, 6.484, 22.198], [3.898, 6.486, 22.198], [2.15, 9.331, 24.209], [8.82, 5.268, 19.879], [9.15, 6.526, 24.156], [10.225, 3.222, 16.873], [7.071, 7.307, 18.445], [0.397, 1.233, 22.206], [2.884, 4.052, 16.828], [5.597, 2.485, 20.551], [9.145, 2.645, 22.687], [2.034, 8.56, 18.62], [3.894, 1.234, 22.206], [5.65, 7.897, 22.679], [5.905, 7.771, 20.572], [3.9, -0.02, 23.789], [3.902, 9.013, 22.395], [8.527, 1.542, 18.24], [9.278, 3.53, 18.76], [0.397, 3.76, 22.396], [0.248, 7.788, 14.139], [2.736, 7.544, 13.124], [4.155, 1.232, 14.843], [10.448, 7.535, 16.285], [9.288, -0.117, 20.382], [4.399, 7.47, 13.948], [3.598, 4.49, 19.38], [7.044, 9.511, 16.735], [6.569, 4.999, 13.3], [2.256, 2.191, 20.525], [6.216, 5.003, 20.059], [4.692, 9.288, 13.824], [5.273, 3.84, 19.156], [0.662, 10.046, 18.314], [5.769, 8.619, 19.013], [8.827, 6.846, 16.223], [1.673, 6.262, 13.789], [7.551, 6.555, 20.234], [0.753, 2.554, 12.311], [1.76, 3.6, 14.385], [5.598, 6.517, 13.01], [7.343, 5.09, 14.979], [8.679, 1.133, 15.657], [7.974, 10.058, 15.426], [0.672, 4.596, 19.159], [9.118, 7.146, 12.178], [2.252, 7.525, 16.836]]}, "run_times": ["melt and quench of 2 cells with the learned potential PET-MAD, 64 runs (171 atoms): 2,274 to 5,690 s each on 4 vCPUs (AMD EPYC, Intel Xeon).", "r²SCAN relaxation, 128 runs (171 atoms): 137 to 883 s each on 16 vCPUs (AMD EPYC, Intel Xeon).", "HSE06 single point, 3 runs (171 atoms): 1,009 to 1,162 s each on 16 vCPUs (AMD EPYC)."]}